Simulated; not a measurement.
{"formula": "CsScCl2F2", "space_group": "P4/mmm", "property": "relaxed structure and formation energy", "method": {"name": "r²SCAN+rVV10", "program": "dft"}, "notes": ["A learned potential took the relaxation's first steps, and DFT finished it. No distortion of lower symmetry was looked for, except any that an order of spins or orbitals brings, so the crystal may be unstable against one.", "The hull is built from a list of measured and predicted phases of these elements, in the same method. Most of those were relaxed by a learned potential and then loosely by DFT, which in a few left the potential's cell as it was.", "In our tests the cohesive energies of 22 transition metals missed by 0.4 eV per atom on average, and a compound carries its elements' errors in proportion.", "Our list of phases has no other structure of this formula, so none was compared.", "The gap of a halide in r²SCAN+rVV10 is typically 25 to 35% too narrow, by our tests."], "values": {"formation_energy_eV_per_atom": -3.271, "energy_above_hull_meV_per_atom": 18, "cohesive_energy_eV_per_atom": 4.84, "band_gap_eV": 4.89, "gap_is_direct": true, "least_direct_gap_eV": 4.89, "density_g_per_cm3": 3.3, "volume_Å3_per_atom": 24.08, "magnetic_order": "none", "dimensions_of_bonding": 3, "is_polar": false, "nearest_neighbours_Å": {"Sc–F": 2.03, "Sc–Cl": 2.48, "Cs–Cl": 3.44}, "neighbours": {"Cs": "8 Cl at 3.44 Å [CsCl₈ cube]", "Sc": "4 F at 2.03 Å and 2 Cl at 2.48 Å [ScF₄Cl₂ octahedron]", "Cl": "1 Sc at 2.48 Å and 4 Cs at 3.44 Å", "F": "2 Sc at 2.03 Å (180° apart)"}, "lowest_mixture_of_other_formulas": [{"formula": "CsSc3F10", "space_group": "Pmma", "share_of_atoms": 0.467, "formation_energy_eV_per_atom": -4.163, "structure_is_from": "the Materials Project"}, {"formula": "Cs3Sc2Cl9", "space_group": "R-3c", "share_of_atoms": 0.311, "formation_energy_eV_per_atom": -2.547, "structure_is_from": "the Materials Project"}, {"formula": "Cs3ScCl6", "space_group": "C2/c", "share_of_atoms": 0.222, "formation_energy_eV_per_atom": -2.495, "structure_is_from": "the Materials Project"}], "energy_above_that_mixture_meV_per_atom": 18}, "structure": {"cell": {"a": 4.061, "c": 8.764}, "sites": [["Cs", "1a", 0, 0, 0], ["Sc", "1d", 0.5, 0.5, 0.5], ["Cl", "2h", 0.5, 0.5, 0.2166], ["F", "2e", 0, 0.5, 0.5]], "relaxed_in": "r²SCAN+rVV10", "before_relaxation": {"source": "a calculated one, made by putting other elements into a structure from the Materials Project or the Crystallography Open Database and relaxing it with the learned potential PET-OMat", "space_group": "P4/mmm", "cell": {"a": 4.123, "c": 8.843}, "sites": [["Cs", "1a", 0, 0, 0], ["Sc", "1d", 0.5, 0.5, 0.5], ["Cl", "2h", 0.5, 0.5, 0.2173], ["F", "2e", 0, 0.5, 0.5]]}}, "notes_on_the_results": {"notes": ["Through its 2 Cl and 4 F, Sc shares corners with 4 Sc (Sc–F–Sc 180°). That count leaves out Cs.", "The formation energy is relative to bcc Cs, hcp Sc (ferromagnetic in r²SCAN+rVV10, unlike the real metal; the moments lower that metal by about 40 meV per Sc atom), Cl₂ molecules and F₂ molecules.", "No moments survive from a start with parallel spins.", "The band gap is direct, at Γ."], "on_the_method": {"known_error": "On compounds with a large volume per atom in our tests, it missed measured formation enthalpies by 0.06 eV per atom and volumes by 1.7% on average. Its competing phases and elements may have used any of our builds. Put on one zero, their energies agreed within 0.13 meV per atom in nine of ten, but about one magnetic run in fifty ended in another state."}}, "run_times": {"relaxation_and_ground_state": ["r²SCAN+rVV10 single point, 2 runs (6 atoms): 6 s (294 k-points) and 7 s (64 k-points, spin-polarised) on 4 vCPUs (Intel Xeon).", "r²SCAN+rVV10 relaxation (6 atoms, 64 k-points, 5 steps): 11 s on 4 vCPUs (Intel Xeon).", "r²SCAN+rVV10 single point with band energies, 2 runs (6 atoms, 64 k-points): 4 s (bands at 3 k-points) and 12 s (bands at 63 k-points) on 4 vCPUs (Intel Xeon).", "Together these used 2.7 vCPU-minutes."]}}